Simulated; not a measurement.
{"formula": "CaAcSnN3", "space_group": "Pmmn", "property": "orbital make-up of the electronic states", "method": {"name": "r²SCAN, with Löwdin's projections of the states", "program": "our DFT code", "known_error": "In our tests on 61 crystals, our DFT code and VASP agreed within 0.05 eV on a centre and 1 point on a share nine times in ten, but another choice of orbitals often changes a share by 10 to 60% of itself, and typically moves a centre by 0.1 eV, or by 0.3 for an early metal's d and 0.7 for a metal's p."}, "notes": ["Our DFT code projects the states on free atoms' orbitals, made orthogonal by Löwdin's method, and our own script averages over energy, so counts and shares are approximate.", "A shell's centre is the mean energy of the middle 80% of its filled states, over all its element's atoms, and its marks are the means around their 10% and 90% points. Its count includes its share of the bonds, so a formally empty shell has one too.", "What a shell has below the lowest energy that is counted, as in the 2s bands of N, O and F, is left out, so its count can be short.", "Energies are from the valence-band top, and states are counted down to −12 eV, or −17 for Sn 5s. A shell may have gaps between its marks, so its centre is a mean and needn't be a level. Weight in a distant band can pull a mark far out, and the centre too.", "The shares of the highest filled and the lowest empty state are means over any states that are degenerate with them. Those within 0.3 eV can differ, since a flatter band nearby can outweigh that state.", "The empty d shell of Ca is projected on for the shares, and not for the counts.", "The d shells of Ca and Ac are wide enough to take in part of the neighbours' states, so their weight in the filled states can be too high.", "The f shell of Ac is empty in the free atom, so its count is mixed in from other states, and its weight in the filled states depends much on the projection.", "These states are calculated without spin–orbit coupling, which would split Sn 5p."], "caution": "Some of these results are doubtful; see the notes after them.", "structure": {"origin_choice": 2, "cell": {"a": 3.532, "b": 6.181, "c": 9.127}, "sites": [["Ca", "2a", 0.25, 0.25, 0.0347], ["Ac", "2b", 0.25, 0.75, 0.3117], ["Sn", "2b", 0.25, 0.75, 0.6822], ["N", "2a", 0.25, 0.25, 0.451], ["N", "4e", 0.25, 0.0033, 0.8281]], "relaxed_in": "r²SCAN", "starting_structure": "a calculated one from the Alexandria database"}, "values": {"filled_shells": {"Ac 6d": {"electrons_per_atom": 1.4, "centre_eV": -2.55, "lower_mark_eV": -5.8, "upper_mark_eV": -1.0}, "Ac 5f": {"electrons_per_atom": 0.5, "centre_eV": -2.21, "lower_mark_eV": -6.1, "upper_mark_eV": -0.7}, "Sn 5s": {"electrons_per_atom": 1.0, "centre_eV": -8.46, "lower_mark_eV": -15.6, "upper_mark_eV": -5.4}, "Sn 5p": {"electrons_per_atom": 1.3, "centre_eV": -3.38, "lower_mark_eV": -6.3, "upper_mark_eV": -2.1}, "N 2p": {"electrons_per_atom": 4.2, "centre_eV": -1.93, "lower_mark_eV": -4.4, "upper_mark_eV": -0.7}}, "shares_within_0.3_eV_of_the_valence_band_top_percent": {"N 2p": 87, "Ac 5f": 3, "Ca 3d": 3, "Ac 6d": 2, "the rest": 4}, "shares_within_0.3_eV_of_the_conduction_band_bottom_percent": {"N 2p": 20, "Ac 6d": 15, "Sn 5s": 14, "Sn 5p": 9, "Ca 3d": 2, "Ac 5f": 1, "the rest": 40}, "shares_of_the_highest_filled_state_percent": {"N 2p": 91, "Ac 6d": 3, "Ac 5f": 2, "the rest": 3}, "shares_of_the_lowest_empty_state_percent": {"Sn 5s": 15, "N 2p": 14, "Sn 5p": 10, "Ac 6d": 9, "Ac 5f": 1, "the rest": 52}}, "ground_state": {"method": "r²SCAN", "program": "our DFT code", "energy_above_hull_meV_per_atom": 20, "magnetic_order": "none"}, "notes_on_the_results": {"notes": ["The rest of the states lies in shells that aren't named, such as most elements' outer s, or in no orbital, as between the atoms. At the conduction-band bottom it is so large that the named shells are a poor description. Most metals' empty p shells aren't projected on, so their neighbours' counts and shares take in part of that weight.", "The remaining notes are on the crystal's structure and ground state.", "The crystal's relaxation began in space group P2_1/m with 12 atoms in the primitive cell, and ended within 0.03 Å of the higher symmetry of space group Pmmn.", "At its size, the gap in r²SCAN is typically 20 to 40% too narrow, by our tests, and can be under half the real one."]}, "run_times": {"this_property": ["Our DFT code, r²SCAN single point with density of states, 2 runs (12 atoms, 160 k-points, 864-point k-mesh for the density of states): 34 to 40 s each on 16 vCPUs (Intel Xeon).", "Of these, the runs added for the analysis of the shells (methods run: r²SCAN) used 11 vCPU-minutes.", "Of these, the runs added for the analysis of the band edges (methods run: r²SCAN) used 9.1 vCPU-minutes.", "A calculation may also rest on runs that weren't added for it."]}}